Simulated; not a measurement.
{"formula": "MgNiF4", "space_group": "Cmmm", "property": "band gap", "method": {"name": "HSE06, without phonons or spin–orbit coupling", "program": "dft", "known_error": "In our tests on 44 magnetic insulators of 3d metals, HSE06 missed the measured gap, mostly an edge of absorption, by 0.7 eV on average, and was usually too wide."}, "notes": ["Whether the gap is direct is judged in the zone of the magnetic cell, which is twice as large as the crystal's primitive cell and folds its bands.", "Excitations within a partly filled d shell can absorb light far below this gap.", "The remaining notes are on the crystal's structure and ground state.", "r²SCAN+U can choose the wrong magnetic order, or give one to a crystal that really has none."], "values": {"band_gap_eV": 6.36, "gap_type": "direct", "least_direct_gap_eV": 6.36, "sizes_of_the_largest_moments_within_atomic_spheres_μB": {"Ni": 1.77}}, "structure": {"cell": {"a": 6.551, "b": 6.583, "c": 3.063}, "sites": [["Mg", "2a", 0, 0, 0], ["Ni", "2c", 0.5, 0, 0.5], ["F", "4h", 0.1947, 0, 0.5], ["F", "4i", 0, 0.301, 0]], "relaxed_in": "r²SCAN+U (U = 2.4 eV on Ni)", "starting_structure": "a calculated one from the Open Quantum Materials Database"}, "ground_state": {"method": "r²SCAN+U", "program": "dft", "energy_above_hull_meV_per_atom": 2, "band_gap_eV": 5.26, "magnetic_order": "antiferromagnetic"}, "run_times": {"this_property": ["HSE06 single point with band energies (12 atoms, 36 k-points, bands at 6 k-points, spin-polarised): 26 s on 16 vCPUs (AMD EPYC)."]}}